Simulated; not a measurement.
{"formula": "C", "space_group": "Fd-3m", "property": "the optical frequencies, with the atoms that move in each", "method": {"name": "lattice dynamics at Γ, starting from the crystal as relaxed in r²SCAN", "program": "our DFT code", "run_in": "r²SCAN", "as_run": ["Our DFT code calculated the vibrations at Γ by perturbation theory in r²SCAN, for the relaxed crystal."], "in_general": "The harmonic frequencies at the zone centre of the primitive cell are calculated in the ground state's own method and magnetic order, for a metal or an insulator. They leave out the longitudinal shift, anharmonicity and the rest of the zone, so they can't show that a crystal is stable. Against 15 or more crystals' measurements, r²SCAN's and HSE06's highest frequency was typically 2 or 3% off, more if soft. Our DFT code gives the force constants, or VASP the forces on displaced atoms, from which our own scripts take them. The scripts impose the crystal's symmetry and the acoustic sum rule, and find the modes."}, "notes": ["Our DFT code calculated the vibrations at Γ by perturbation theory in r²SCAN, for the relaxed crystal."], "values": {"lowest_optical_vibration_at_Γ_in_cm⁻¹": 1324, "highest_vibration_at_Γ_without_the_longitudinal_shift_in_cm⁻¹": 1324}, "structure": {"origin_choice": 2, "cell": {"a": 3.56}, "sites": [["C", "8a", 0.125, 0.125, 0.125]], "relaxed_in": "r²SCAN", "starting_structure": "a measured one from the Crystallography Open Database"}, "notes_on_the_results": {"notes": ["Optical vibrations at Γ in cm⁻¹: 1324 (×3).", "The root mean square of all the frequencies at Γ, with the three acoustic ones as zero, is 936 cm⁻¹."]}, "run_times": {"this_calculation": ["Our DFT code, r²SCAN DFPT Γ-point phonons with their ground state (2 atoms, 9×9×9 k-mesh): 1 s on 4 vCPUs (Intel Xeon)."]}}